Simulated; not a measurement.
{"formula": "CaCoFeF6", "space_group": "P4_2nm", "property": "electronic permittivity and Born charges", "method": {"name": "HSE06 perturbation theory, with the ions held, on the structure from r²SCAN+U (U = 2.3 eV on Co and 2.5 eV on Fe), in its magnetic order", "program": "dft", "known_error": "In our tests of HSE06 on 15 magnetic insulators, beside four in which it gave no value or didn't finish, the electronic permittivity was typically 6% from the measured one, and no crystal's mean error was much over 10%, except in two compounds of Eu, whose values were 20 and 51% too high."}, "notes": ["The indices and the reflectance, at normal incidence, hold well below the gap and above the vibrations, and the polarisability is by Clausius and Mossotti's relation. A single permittivity is a mean over directions, and the single index and the reflectance follow from the mean electronic permittivity. The principal indices are listed lowest first, and the birefringence is their spread.", "Tensors have x along a and y in the plane of a and b, and a Born tensor is that of the atom at its site's listed position, with a row for each direction of the field. An element's sites are numbered in the structure's order.", "The structure's stability wasn't tested in HSE06.", "The remaining notes are on the crystal's structure and ground state.", "In our tests on five chlorides and bromides, the gap in r²SCAN with a U was up to 1.5 eV too narrow. We have tested no fluoride, whose gap may be several eV too narrow.", "r²SCAN+U can choose the wrong magnetic order, or give one to a crystal that really has none."], "structure": {"cell": {"a": 4.874, "c": 9.98}, "sites": [["Ca", "2a", 0, 0, 0], ["Co", "2a", 0, 0, 0.3327], ["Fe", "2a", 0, 0, 0.6671], ["F", "4c", 0.1811, 0.1811, 0.4968], ["F", "4c", 0.2054, 0.2054, 0.1775], ["F", "4c", 0.2071, 0.2071, 0.8261]], "relaxed_in": "r²SCAN+U (U = 2.3 eV on Co and 2.5 eV on Fe)", "starting_structure": "a calculated one from the Alexandria database"}, "values": {"electronic_permittivity": 2.23, "refractive_index": 1.49, "principal_refractive_indices": [1.487, 1.487, 1.507], "birefringence": 0.021, "reflectance_below_the_gap": 0.039, "electronic_polarisability_Å3_per_formula_unit": 8.23, "electronic_permittivity_tensor": [[2.21, 0, 0], [0, 2.21, 0], [0, 0, 2.27]], "born_charges_e": [{"site": "Ca", "mean": 2.39, "tensor": [[2.33, -0.15, 0], [-0.15, 2.33, 0], [0, 0, 2.51]]}, {"site": "Co", "mean": 2.21, "tensor": [[2.19, -0.18, 0], [-0.18, 2.19, 0], [0, 0, 2.25]]}, {"site": "Fe", "mean": 2.27, "tensor": [[2.23, -0.3, 0], [-0.3, 2.23, 0], [0, 0, 2.33]]}, {"site": "F1", "mean": -1.14, "tensor": [[-1.07, -0.33, 0], [-0.33, -1.07, 0], [-0.01, -0.01, -1.29]]}, {"site": "F2", "mean": -1.15, "tensor": [[-1.16, -0.46, 0.08], [-0.46, -1.16, 0.08], [0.07, 0.07, -1.15]]}, {"site": "F3", "mean": -1.14, "tensor": [[-1.16, -0.44, -0.08], [-0.44, -1.16, -0.08], [-0.07, -0.07, -1.1]]}]}, "ground_state": {"method": "r²SCAN+U", "program": "dft", "energy_above_hull_meV_per_atom": 41, "magnetic_order": "ferrimagnetic"}, "run_times": {"this_property": ["HSE06 single point (18 atoms, 18 k-points, spin-polarised): 2.1 min on 16 vCPUs (Intel Xeon).", "HSE06 DFPT permittivity and Born charges with their ground state (18 atoms, 18 k-points, further k-points of its own for the field's response, spin-polarised): 3.3 min on 32 vCPUs (Intel Xeon).", "Together these used 2.3 vCPU-hours."]}}